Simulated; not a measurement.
{"formula": "PbWO4", "space_group": "I4_1/a", "property": "the gap and the moments in a hybrid functional", "method": {"name": "a hybrid functional, starting from the crystal as relaxed in r²SCAN", "program": "dft", "settings": {"hybrid": "r2SCAN0"}, "run_in": "r²SCAN0", "as_run": ["The DFT code calculated the crystal as relaxed in r²SCAN, with no atom moved, in r²SCAN0, which has 25% exact exchange at every range, with the rest of exchange and correlation from r²SCAN."], "in_general": "Bands and any moments are made self-consistent in the hybrid from the ground state's magnetic order, with atoms held and without spin–orbit coupling. The less a crystal screens, the more exact exchange it needs. In our tests against 125 nonmagnetic solids' measured gaps, HSE06 was mostly nearer where PBE0 gave under 5 eV, which averaged 0.5 too wide. PBE0 was nearer above. Beyond 6.5 eV both fell short. The DFT code gives the levels and the moments, and our own scripts find the band edges among them.", "caveats": ["Spin–orbit coupling, which is left out, may narrow this gap. In our tests on 186 insulators with lead, pooled over methods from PBE and r²SCAN to hybrids and G₀W₀, it took 0.3 eV off the gap in the median, and up to 1.4."]}, "notes": ["The DFT code calculated the crystal as relaxed in r²SCAN, with no atom moved, in r²SCAN0, which has 25% exact exchange at every range, with the rest of exchange and correlation from r²SCAN."], "structure": {"origin_choice": 2, "cell": {"a": 5.482, "c": 12.029}, "sites": [["Pb", "4a", 0, 0.25, 0.125], ["W", "4b", 0, 0.25, 0.625], ["O", "16f", 0.1412, 0.0182, 0.7073]], "relaxed_in": "r²SCAN", "starting_structure": "a measured one from the Crystallography Open Database"}, "values": {"band_gap_by_r²SCAN0_in_eV": 5.4}, "notes_on_the_results": {"notes": ["Band gap (r²SCAN0): 5.40 eV, indirect, from a point near k = (0.34, 0.4, 0) to a point near k = (0.48, 0.02, 0). The least direct gap is 5.53 eV, at a point near k = (0.46, 0, 0). Spin–orbit coupling, which is left out, may narrow this gap. In our tests on 186 insulators with lead, pooled over methods from PBE and r²SCAN to hybrids and G₀W₀, it took 0.3 eV off the gap in the median, and up to 1.4. r²SCAN's own gap is 3.67 eV, and its least direct gap is 3.78 eV. Here k is in the reciprocal axes of the conventional cell."]}, "run_times": {"this_calculation": ["r²SCAN0 single point with band energies (12 atoms, 32 k-points, bands at 5 k-points): 33 s on 16 vCPUs (Intel Xeon)."]}}